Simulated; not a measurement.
{"formula": "PuHfF7", "space_group": "P2_1", "property": "band gap", "method": {"name": "HSE06, without phonons or spin–orbit coupling", "program": "dft", "known_error": "We have no test on such magnets, and in our tests on four magnetic dioxides of actinides HSE06 missed the measured gap by 0.3 eV on average."}, "notes": ["Spin–orbit coupling, which is left out, splits a partly filled f shell, and may change this gap markedly.", "The remaining notes are on the crystal's structure and ground state.", "A partly filled 5f shell has several states in r²SCAN, and a calculation can end in one that is up to 0.1 eV per atom above the lowest, with another gap and another ranking of the magnetic orders.", "r²SCAN puts the filled 5f levels of plutonium too high and the empty ones too low, so the real gap may be much wider than r²SCAN's, as it was by 1.5 to 2 eV in our tests of three dioxides.", "r²SCAN can choose the wrong magnetic order, or give one to a crystal that really has none."], "caution": "The crystal's structure or ground state is in some doubt; see the notes after the results.", "values": {"band_gap_eV": 3.68, "gap_type": "direct", "valence_top_at": "Γ", "conduction_bottom_at": "Γ", "least_direct_gap_eV": 3.68, "band_gap_with_spin_orbit_eV": null}, "structure": {"cell": {"a": 6.228, "b": 5.832, "c": 8.475, "beta": 101.95}, "sites": [["Pu", "2a", 0.1654, 0, 0.1826], ["Hf", "2a", 0.3032, 0.9898, 0.7187], ["F", "2a", 0.0671, 0.3182, 0.0217], ["F", "2a", 0.0526, 0.2055, 0.7101], ["F", "2a", 0.1058, 0.7179, 0.7176], ["F", "2a", 0.2523, -0.0046, 0.4796], ["F", "2a", 0.3563, 0.9817, 0.9613], ["F", "2a", 0.4515, 0.2648, 0.2795], ["F", "2a", 0.4723, 0.7414, 0.2594]], "relaxed_in": "r²SCAN", "starting_structure": "a guess, made by putting other elements into another crystal's structure, and relaxing or resizing it with learned potentials"}, "ground_state": {"method": "r²SCAN", "program": "dft", "energy_above_hull_meV_per_atom": 43, "band_gap_eV": 1.03, "band_gap_with_spin_orbit_eV": 0.88, "magnetic_order": "ferromagnetic", "kind_of_order_is_decided_in_this_method": false}, "notes_on_the_results": {"notes": ["Both edges belong to the majority spin.", "HSE06 with spin–orbit coupling isn't set up here for magnets. The change that the coupling makes in r²SCAN would leave a gap of 3.53 eV, but what it does to this partly filled shell there needn't hold in HSE06.", "The remaining notes are on the crystal's structure and ground state.", "The ground state's moments on plutonium are the spins alone, without the orbital moments that spin–orbit coupling brings. The real moments on plutonium, and their order, may be quite different, or they may vanish.", "The magnetic order is undecided, since the lowest states are too close to rank with confidence."]}, "run_times": {"this_property": ["HSE06 single point with band energies, 2 runs (18 atoms, 24 k-points, bands at 4 k-points, spin-polarised): 8.9 to 9.1 min each on 16 vCPUs (AMD EPYC).", "PBEsol+U single point, 2 runs (18 atoms, 12 k-points, spin-polarised): 34 s to 3.4 min each on 4 vCPUs (Intel Xeon).", "PBEsol+U search for the lowest filling of the orbitals (18 atoms, 12 k-points, spin-polarised, light settings): 5.7 min on 4 vCPUs (Intel Xeon).", "Together these used 5.4 vCPU-hours."]}}